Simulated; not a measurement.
{"formula": "La2PdCu3Zn4", "space_group": "P-4m2", "property": "orbital make-up of the electronic states", "method": {"name": "r²SCAN, with Löwdin's projections of the states", "program": "our DFT code", "known_error": "In our tests on 61 crystals, our DFT code and VASP agreed within 0.05 eV on a centre and 1 point on a share nine times in ten, but another choice of orbitals often changes a share by 10 to 60% of itself, and typically moves a centre by 0.1 eV, or by 0.3 for an early metal's d and 0.7 for a metal's p."}, "notes": ["Our DFT code projects the states on free atoms' orbitals, made orthogonal by Löwdin's method, and our own script averages over energy, so counts and shares are approximate.", "A shell's centre is the mean energy of the middle 80% of its filled states, over all its element's atoms, and its marks are the means around their 10% and 90% points. Its count includes its share of the bonds, so a formally empty shell has one too.", "In our tests against measurement (in arXiv:1505.05245 and arXiv:2007.11150), r²SCAN put the d states of Zn and Cd 1.6 to 3.2 eV too high.", "Energies are from the Fermi level, and states are counted down to −12 eV, or −17 for La 5d and Zn 3d. A shell may have gaps between its marks, so its centre is a mean and needn't be a level. Weight in a distant band can pull a mark far out, and the centre too.", "Densities of states are of both spins, and are converged to about 5%, except beside narrow peaks and in dips. Those at the Fermi level are averaged over about 0.1 eV, so beside a steep edge they take in its tail.", "The d shell of La is wide enough to take in part of the neighbours' states, so its weight in the filled states and at the Fermi level can be too high.", "The f shell of La is empty in the free atom, so its count is mixed in from other states, and its weight in the filled states and at the Fermi level depends much on the projection."], "caution": "Some of these results are doubtful; see the notes after them.", "structure": {"cell": {"a": 4.384, "c": 9.595}, "sites": [["La", "2g", 0, 0.5, 0.2465], ["Pd", "1a", 0, 0, 0], ["Cu", "1b", 0.5, 0.5, 0], ["Cu", "2g", 0, 0.5, 0.6192], ["Zn", "1c", 0.5, 0.5, 0.5], ["Zn", "1d", 0, 0, 0.5], ["Zn", "2g", 0, 0.5, 0.872]], "relaxed_in": "r²SCAN", "starting_structure": "a calculated one from the Alexandria database"}, "values": {"filled_shells": {"La 5d": {"electrons_per_atom": 2.6, "centre_eV": -2.26, "lower_mark_eV": -5.8, "upper_mark_eV": -0.2}, "La 4f": {"electrons_per_atom": 0.2, "centre_eV": -1.74, "lower_mark_eV": -4.7, "upper_mark_eV": -0.2}, "Pd 4d": {"electrons_per_atom": 9.5, "centre_eV": -3.23, "lower_mark_eV": -4.8, "upper_mark_eV": -2.1}, "Cu 3d": {"electrons_per_atom": 9.8, "centre_eV": -3.12, "lower_mark_eV": -3.8, "upper_mark_eV": -2.6}, "Zn 3d": {"electrons_per_atom": 10.0, "centre_eV": -7.36, "lower_mark_eV": -7.5, "upper_mark_eV": -7.1}}, "states_at_the_fermi_level_per_eV_per_atom": 0.63, "mean_states_per_eV_per_atom_in_ranges_from_the_fermi_level": {"−1.5 to 0 eV": 0.45, "−0.3 to 0 eV": 0.58, "0 to 0.3 eV": 0.69, "0 to 1.5 eV": 0.56}, "shares_at_the_fermi_level_percent": {"La 5d": 46, "Cu 3d": 4, "La 4f": 4, "Pd 4d": 2, "Zn 3d": 1, "the rest": 43}, "states_at_the_fermi_level_per_eV_per_atom_of_its_element": {"La 5d": 1.46, "La 4f": 0.11, "Pd 4d": 0.16, "Cu 3d": 0.084, "Zn 3d": 0.01}}, "ground_state": {"method": "r²SCAN", "program": "our DFT code", "energy_above_hull_meV_per_atom": 67, "magnetic_order": "none"}, "notes_on_the_results": {"notes": ["Within 1.5 eV of the Fermi level the density of states, per eV and atom and averaged over about 0.1 eV, is highest (0.71) at +0.20 eV. Within 1.5 eV of the Fermi level it is lowest (0.29) at the lower end of that range.", "The rest of the states lies in shells that aren't named, such as most elements' outer s, or in no orbital, as between the atoms. At the Fermi level it is so large that the named shells are a poor description. Most metals' empty p shells aren't projected on, so their neighbours' counts and shares take in part of that weight."]}, "run_times": {"this_property": ["Our DFT code, r²SCAN single point with density of states (10 atoms, 256 k-points, 1,575-point k-mesh for the density of states): 42 s on 16 vCPUs (Intel Xeon)."]}}